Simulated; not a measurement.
{"formula": "Sr2Sn", "space_group": "Pnma", "property": "band gap", "method": {"name": "HSE06, without phonons or spin–orbit coupling, but for the values that name the coupling", "program": "dft"}, "notes": ["The change that spin–orbit coupling makes to the gap is from HSE06 made self-consistent with it."], "caution": "The crystal's structure or ground state is in some doubt; see the notes after the results.", "values": {"band_gap_eV": 0.59, "gap_type": "direct", "valence_top_at": "Γ", "conduction_bottom_at": "Γ", "least_direct_gap_eV": 0.59, "band_gap_with_spin_orbit_eV": 0.56, "least_direct_gap_with_spin_orbit_eV": 0.56}, "structure": {"cell": {"a": 8.462, "b": 5.377, "c": 10.102}, "sites": [["Sr", "4c", 0.0205, 0.25, 0.1793], ["Sr", "4c", 0.1544, 0.25, 0.5745], ["Sn", "4c", 0.2518, 0.25, 0.8941]], "relaxed_in": "r²SCAN", "starting_structure": "a measured one from the Crystallography Open Database"}, "ground_state": {"method": "r²SCAN", "program": "dft", "energy_above_hull_meV_per_atom": 0, "band_gap_eV": 0.52, "band_gap_with_spin_orbit_eV": 0.5, "magnetic_order": "none"}, "notes_on_the_results": {"notes": ["The remaining notes are on the crystal's structure and ground state.", "Learned potentials relaxed some other structures of this formula and put them higher, and DFT didn't calculate them, so one may still be lower."], "on_the_method": {"known_error": "In our tests on 27 semiconductors to which it gave under 1 eV, HSE06 missed the measured gap by 0.2 eV on average."}}, "run_times": {"this_property": ["HSE06 single point with band energies (12 atoms, 32 k-points, bands at 2 k-points): 21 s on 32 vCPUs (AMD EPYC).", "HSE06 single point (12 atoms, 12 k-points): 9 s on 16 vCPUs (AMD EPYC).", "HSE06+SOC single point (12 atoms, 12 k-points): 39 s on 16 vCPUs (AMD EPYC).", "Together these used 24 vCPU-minutes."]}}